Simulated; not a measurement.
{"formula": "C8H40N4O16P4", "space_group": "P2_1/c", "property": "spin–orbit splittings at the band edges", "method": {"name": "r²SCAN with spin–orbit coupling", "program": "dft", "known_error": "In our tests on 11 semiconductors with no atom heavier than tellurium, r²SCAN's split-off energies were typically 5% under the measured ones (in Carrier and Wei, arXiv:cond-mat/0403409), while its gaps are usually too narrow, and its spin splittings have had only one test against measurement (Sakano et al., arXiv:1205.3005)."}, "notes": ["The bands, and so the gap, were made self-consistent with spin–orbit coupling, with no atom moved.", "The crystal has an inversion, which with time reversal keeps every level twofold, so no band's spins are split.", "Coordinates of k are in the reciprocal axes of the conventional cell.", "The remaining notes are on the crystal's structure and ground state.", "The gap in r²SCAN+rVV10 is typically 20 to 30% too narrow, by our tests."], "structure": {"cell": {"a": 6.754, "b": 9.06, "c": 9.445, "beta": 92.67}, "sites": [["C", "4e", 0.2064, 0.1433, 0.7468], ["C", "4e", 0.273, 0.1118, 0.355], ["H", "2a", 0, 0, 0], ["H", "2b", 0.5, 0, 0], ["H", "4e", 0.0499, 0.1484, 0.7689], ["H", "4e", 0.1216, 0.1115, 0.3903], ["H", "4e", 0.1907, 0.157, 0.1472], ["H", "4e", 0.2269, 0.079, 0.6513], ["H", "4e", 0.2607, 0.7048, 0.1865], ["H", "4e", 0.29, 0.0939, 0.8355], ["H", "4e", 0.3194, 0.0002, 0.3294], ["H", "4e", 0.3737, 0.1584, 0.4365], ["H", "4e", 0.4252, 0.2091, 0.1929], ["P", "4e", 0.2449, 0.6803, 0.4806], ["O", "4e", 0.0328, 0.6193, 0.4524], ["O", "4e", 0.231, 0.6827, 0.0829], ["O", "4e", 0.3313, 0.7336, 0.3448], ["O", "4e", 0.3716, 0.5623, 0.5593], ["N", "4e", 0.2801, 0.2048, 0.2262]], "relaxed_in": "r²SCAN+rVV10", "starting_structure": "a calculated one from the Materials Project"}, "values": {"r²SCAN_gap_without_the_coupling_eV": 6.62, "r²SCAN_gap_with_the_coupling_eV": 6.62, "valence_top_at": "near k = (0.5, 0.17, 0)", "conduction_bottom_at": "Γ", "valence_spin_splitting_meV": 0, "valence_spin_splitting_coefficient_α_eV_Å": 0, "conduction_spin_splitting_meV": 0, "conduction_spin_splitting_coefficient_α_eV_Å": 0}, "ground_state": {"method": "r²SCAN+rVV10", "program": "dft", "energy_above_hull_meV_per_atom": 60, "magnetic_order": "none"}, "notes_on_the_results": {"notes": ["Without the coupling, neither edge is a threefold level that lies clear of the other bands, so no split-off energy is given."]}, "run_times": {"this_property": ["r²SCAN single point, 2 runs (72 atoms): 8 s (16 k-points) and 15 s (72 k-points) on 16 vCPUs (AMD EPYC).", "r²SCAN single point with band energies, 2 runs (72 atoms, 16 k-points): 15 s (bands at 22 k-points) and 24 s (bands at 51 k-points) on 16 vCPUs (AMD EPYC).", "r²SCAN+SOC single point with band energies (72 atoms, 16 k-points, with a search for the band edges over many further k-points): 31 s on 16 vCPUs (AMD EPYC).", "Together these used 25 vCPU-minutes."]}}